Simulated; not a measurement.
{"formula": "LuCoSn", "space_group": "Pnma", "property": "magnetic ground state among collinear orders", "method": {"name": "r²SCAN", "program": "dft", "known_error": "On metals of V to Ni other than oxides and halides in our tests, it told rightly whether a magnet has a net moment or is an antiferromagnet in 82 of 96, made strong magnets' net moments 14% too large on average, and gave moments to 13 of 22 that have no magnetic order. Its competing phases and elements may have used any of our builds. Put on one zero, their energies agreed within 0.13 meV per atom in nine of ten, but about one magnetic run in fifty ended in another state."}, "notes": ["The moments are spins alone, and a site's is that within a sphere whose radius is about 0.4 of its atom's shortest bond.", "The values with spin–orbit coupling rest on a further run, with no atom moved and the spins started along c. All the others leave it out.", "r²SCAN puts the magnetic metals Cr, Fe and Co too low in energy beside many of their compounds, so one that has been made can seem unstable, most of all where that element is among its competing phases.", "Plain r²SCAN's moments in the antiferromagnetic metals that we tested were about right where the measured ones are large, but 1 to 2 μB too high where those are about 2 μB or less. Plain r²SCAN also gives moments, small or large, to many metals that have no magnetic order."], "caution": "Some of these results are doubtful; see the notes after them.", "values": {"magnetic_order": "antiferromagnetic", "kind_of_order_is_decided_in_this_method": true, "net_moment_μB_per_formula_unit": 0.0, "site_moments_μB": {"Co": [1.5, -1.5]}, "with_spin_orbit": {"sizes_of_spin_moments_μB": {"Co": 1.5}}, "without_it_on_the_same_k_points": {"sizes_of_spin_moments_μB": {"Co": 1.5}}, "list_of_orders": [{"order": "the ground state's order (spins opposed in none of the Co–Co pairs at 3.33 Å, half at 4.50 Å and all at 5.91 Å)", "energy_meV_per_magnetic_atom": -57}, {"order": "spins opposed in half of the Co–Co pairs at 3.33 Å, all at 4.50 Å and all at 5.91 Å", "energy_meV_per_magnetic_atom": -55}, {"order": "spins opposed in half of the Co–Co pairs at 3.33 Å, all at 4.50 Å and none at 5.91 Å", "energy_meV_per_magnetic_atom": -48}, {"order": "spins opposed in half of the Co–Co pairs at 3.33 Å, 3/4 at 4.50 Å and half at 5.91 Å", "energy_meV_per_magnetic_atom": -48}, {"order": "parallel spins", "energy_meV_per_magnetic_atom": 0}, {"order": "spins opposed in all of the Co–Co pairs at 3.33 Å, none at 4.50 Å and none at 5.91 Å", "energy_meV_per_magnetic_atom": 31}]}, "structure": {"cell": {"a": 7.114, "b": 4.528, "c": 7.39}, "sites": [["Lu", "4c", 0.0216, 0.25, 0.2153], ["Co", "4c", 0.341, 0.25, 0.9352], ["Sn", "4c", 0.2137, 0.25, 0.6023]], "relaxed_in": "r²SCAN", "starting_structure": "a calculated one from the Materials Project"}, "ground_state": {"method": "r²SCAN", "program": "dft", "energy_above_hull_meV_per_atom": 5}, "notes_on_the_results": {"notes": ["By their coarse meshes of k-points, the list's energies can be several meV off.", "Spins are parallel out to 3.34 Å, and opposed in all of the Co–Co pairs at 4.49 Å and in 2/3 at 4.52 Å. The spins form (100) layers 1.3 to 2.3 Å apart, two up and two down.", "This is the lowest state found from 15 collinear starts. The list's distances and energies, per Co, are from rougher runs with fewer k-points, on the structure relaxed from parallel spins. With the two compared states relaxed and with the full k-points, this state lies 62 meV per Co below parallel spins. The list leaves out further states, from −48 up.", "By our own fit to the orders' energies, the couplings compete. So a non-collinear order, which this search leaves out, may be lower."]}}